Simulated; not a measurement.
{"material": "amorphous SiO₂/largely crystalline HfO₂ with an oxide layer of 75% Mo and 25% Ta", "family": "dipole layers between amorphous silica and largely crystalline hafnia", "design": {"dopant": "Ta", "codopant": "Mo", "share": 75}, "added_cations_1e14_per_cm2": {"Mo": 5.44, "Ta": 1.81}, "method": "Learned potentials made this structure. NEP89 quenched the two films, and PET-MAD relaxed them, and then, with every mass set to 25 u, melted the middle of the stack at 5000 K, held it at 3200 K for 4.5 ps, cooled it to 1400 K in 9 ps and then to 100 K, and relaxed it. r²SCAN at 500 eV (PAW, Γ point, dipole correction) then relaxed it for up to 12 steps, towards 0.12 eV/Å. Atoms tagged 0 stayed where the potentials put them, and those tagged 2 moved as one body. The undoped stacks' and crystalline oxides' values were calculated beforehand in the DFT code, with the same PAW files. A threshold shift is the vacuum step of a blank, which is the same stack with a layer of HfO₂, less this stack's.", "check_against_measurements": "This method missed its check: for six elements, differences between mean shifts were 0.32 V off, where 0.25 was allowed and predicting no change gives 0.44. That supports a large change's direction, and not its size. The other quantities are unchecked. No measured shift was compared for Mo.", "limits": "There is no silicon channel, gate metal or fixed charge, and the layer was put at the interface by hand. The potentials have no explicit long-range electrostatics. PET-MAD's energies favour large dipoles more than r²SCAN's do, so it probably exaggerates differences between layers. The slab's free faces can set its gap. The melt's height is fixed by an assumed volume for each oxide, which the added thickness mostly repeats.", "note": "This is one small glass. Its step scatters from glass to glass by 0.6 to 1.2 V, depending on the layer, so only the mean of many is a prediction. A state's shares are as the DFT code divides it among the atoms, and another division would give other shares.", "zero_of_the_shifts": "The blank only adds HfO₂ to HfO₂, which should shift nothing, yet its vacuum step lies 0.26 ± 0.05 V from that of the stack with no layer, for an unknown cause. So the zero of these shifts is unsure by about that much, and those from the blank were mostly more negative than the measured ones.", "threshold_shift_of_all_cells_V": {"mean": -0.42, "standard_error": 0.08, "cells": 127, "mean_from_the_stack_with_no_layer": -0.156}, "r2SCAN": {"vacuum_step_hafnia_less_silica_eV": 0.679, "slab_gap_eV": 1.918, "highest_filled_state_shares": {"Si": 0.0, "O": 0.95, "Hf": 0.05, "Mo": 0.0, "Ta": 0.0}, "lowest_empty_state_shares": {"Si": 0.0, "O": 0.37, "Hf": 0.03, "Mo": 0.58, "Ta": 0.02}, "threshold_shift_V": -1.075, "largest_force_left_eV_per_angstrom": 0.084, "dopants": {"Mo": {"effective_coordination_number": 3.99, "oxygen_bond_angstrom": 1.786, "share_of_its_oxygens_on_Si": 0.17, "share_of_its_oxygens_on_Hf": 0.5}, "Ta": {"effective_coordination_number": 4.94, "oxygen_bond_angstrom": 1.939, "share_of_its_oxygens_on_Si": 0.17, "share_of_its_oxygens_on_Hf": 0.58}}, "Si_O_Si_bridges": 44, "oxygens_on_one_Si": 8, "O_O_bonds": 0}, "structure_from_the_learned_potentials": {"cell_angstrom": [10.5, 10.5, 32.0], "elements": "Si O O Si Si Si Si O O Si Si O Si O O O O O O Si O O Si O O O O Si O Si O Si O O O O O O Si O O O Si O Si O Si Si O Si O Si Si O O Si O O O O O O O Si O Si O O O O O O O O O O Hf O O O O O O Hf Hf O Hf Hf Hf Hf O Hf O O Hf Hf Hf O O O O O O Hf Hf O O O O O O O Hf O O Hf O O O O O Hf O Hf O O O O O O O Hf O Hf O Hf Hf O O O Hf O Hf Hf Mo Ta Mo O O O O O O O O O Mo O O O O Mo Ta O O Mo O O O O O O O O Mo", "tags": "1110011111001010100011011001101010001010101110000111001010011011011101011112112112111111121112112111212211211121221112212111221212211211211122111111111111111111111111111111111", "positions_angstrom": [[10.117, 1.914, 15.248], [4.008, 4.426, 10.92], [2.187, 9.784, 17.295], [3.596, 3.694, 6.887], [5.059, 10.08, 8.707], [7.459, 4.818, 12.409], [8.605, 4.537, 15.236], [9.346, 0.719, 12.166], [0.188, 2.324, 13.786], [1.55, 8.476, 12.892], [6.963, 6.134, 8.475], [6.933, 4.547, 8.765], [9.54, 9.789, 11.386], [4.485, 0.013, 5.497], [5.535, 6.716, 14.738], [4.47, 0.942, 8.011], [1.386, 1.07, 11.819], [0.477, 1.61, 8.154], [4.698, 9.013, 7.56], [1.615, 8.083, 7.346], [9.72, 5.7, 15.49], [10.159, 5.608, 9.71], [4.222, 6.594, 6.84], [10.25, 3.164, 11.292], [7.746, 3.897, 11.11], [10.227, 4.294, 7.497], [6.672, 10.283, 8.874], [4.226, 9.28, 11.591], [6.023, 4.365, 13.09], [5.058, 1.201, 6.494], [8.491, 4.504, 13.603], [3.952, 9.093, 6.096], [9.919, 10.303, 9.914], [4.401, 7.62, 5.56], [2.312, 8.982, 6.137], [0.42, 6.954, 7.274], [4.394, 9.721, 15.399], [8.428, 6.353, 7.772], [4.271, 3.181, 9.891], [5.656, 6.439, 7.583], [1.13, 7.095, 13.658], [4.059, 3.789, 8.435], [2.949, 1.482, 11.833], [3.332, 1.939, 10.327], [7.191, 3.267, 9.701], [4.502, 2.638, 6.043], [7.608, 0.792, 7.975], [0.862, 3.185, 7.971], [8.03, 2.126, 8.846], [7.014, 7.749, 11.265], [5.495, 1.607, 14.711], [0.484, 4.437, 10.55], [9.959, 5.845, 8.013], [2.048, 3.235, 6.871], [8.216, 8.845, 11.384], [10.395, 0.1, 8.408], [6.849, 7.163, 9.751], [1.39, 3.783, 9.398], [3.802, 5.15, 6.239], [4.264, 9.619, 10.011], [6.173, 2.435, 17.162], [8.996, 0.065, 7.546], [3.001, 2.862, 12.727], [2.956, 4.397, 12.15], [0.916, 9.347, 8.147], [0.013, 1.856, 12.249], [5.771, 2.6, 10.067], [5.631, 8.467, 11.842], [6.688, 1.162, 6.659], [1.516, 4.987, 11.681], [2.917, 7.122, 7.755], [9.157, 0.602, 14.974], [4.427, 6.767, 20.256], [1.432, 3.492, 21.878], [1.942, 4.938, 15.83], [6.75, 0.257, 26.503], [0.612, 8.46, 18.278], [4.843, 3.301, 19.295], [8.68, 6.034, 24.863], [9.387, 2.626, 21.372], [3.744, 7.202, 22.964], [9.944, 3.993, 24.122], [3.531, 1.37, 16.636], [7.718, 4.092, 20.994], [3.32, 3.166, 20.503], [9.174, 7.626, 22.674], [1.771, 1.307, 18.017], [5.374, 6.066, 22.06], [0.19, 2.326, 23.15], [5.278, 5.834, 25.372], [1.548, 8.505, 22.131], [5.602, 2.27, 23.427], [7.227, 3.62, 19.077], [3.59, 9.425, 25.331], [5.68, 9.82, 21.678], [10.31, 5.929, 23.539], [7.616, 7.612, 24.157], [3.88, 2.482, 22.318], [5.298, 0.465, 18.391], [7.014, 6.073, 20.831], [6.662, 4.835, 26.347], [0.548, 6.118, 21.378], [0.382, 7.534, 24.627], [5.51, 9.876, 25.312], [2.417, 6.884, 21.244], [6.358, 8.163, 22.556], [7.424, 2.7, 24.413], [6.113, 3.938, 22.096], [6.121, 1.315, 21.147], [6.39, 5.953, 23.754], [2.002, 2.497, 24.248], [1.15, 6.402, 17.647], [2.754, 0.568, 24.075], [6.076, 7.904, 25.483], [9.209, 5.135, 19.607], [8.945, 6.824, 20.776], [3.842, 10.3, 22.56], [6.395, 0.289, 23.695], [4.636, 4.12, 24.349], [6.392, 6.463, 18.266], [3.523, 6.565, 25.875], [2.895, 4.063, 23.445], [3.588, 4.985, 21.696], [9.669, 0.868, 20.198], [8.558, 9.291, 24.774], [9.902, 0.825, 24.218], [0.557, 8.251, 16.135], [8.915, 2.421, 26.452], [8.375, 8.32, 15.122], [1.851, 5.66, 23.84], [4.47, 1.311, 24.899], [0.224, 4.156, 20.356], [6.648, 8.858, 19.893], [8.192, 0.949, 25.333], [8.029, 1.035, 19.167], [10.25, 9.373, 23.392], [8.316, 4.076, 25.548], [9.357, 10.173, 21.688], [1.3, 0.733, 22.275], [4.241, 9.266, 20.42], [2.473, 7.692, 24.63], [1.469, 9.624, 24.379], [2.409, 9.984, 20.904], [6.059, 4.524, 17.639], [5.237, 1.068, 16.289], [0.866, 6.544, 15.471], [2.82, 9.108, 15.723], [3.921, 0.248, 12.288], [3.444, 5.375, 13.361], [6.753, 10.24, 16.375], [7.374, 6.411, 12.132], [0.275, 8.95, 12.04], [9.399, 9.655, 17.464], [2.054, 8.114, 19.675], [7.259, 4.85, 16.043], [2.957, 7.374, 15.651], [2.432, 4.989, 17.636], [9.622, 7.937, 19.374], [4.745, 4.238, 15.818], [4.531, 8.429, 17.795], [9.195, 3.135, 15.759], [4.984, 5.184, 14.369], [6.263, 1.73, 19.219], [2.93, 8.364, 12.013], [0.772, 10.354, 19.338], [5.437, 7.797, 19.081], [0.669, 1.52, 16.372], [2.496, 3.237, 17.763], [1.928, 9.523, 14.141], [0.408, 2.44, 19.232], [4.057, 5.548, 17.785], [2.045, 4.821, 19.59], [9.01, 5.09, 22.102], [2.862, 1.311, 19.854], [8.429, 9.76, 16.004]]}, "structure_after_r2SCAN": {"cell_angstrom": [10.5, 10.5, 32.0], "elements": "Si O O Si Si Si Si O O Si Si O Si O O O O O O Si O O Si O O O O Si O Si O Si O O O O O O Si O O O Si O Si O Si Si O Si O Si Si O O Si O O O O O O O Si O Si O O O O O O O O O O Hf O O O O O O Hf Hf O Hf Hf Hf Hf O Hf O O Hf Hf Hf O O O O O O Hf Hf O O O O O O O Hf O O Hf O O O O O Hf O Hf O O O O O O O Hf O Hf O Hf Hf O O O Hf O Hf Hf Mo Ta Mo O O O O O O O O O Mo O O O O Mo Ta O O Mo O O O O O O O O Mo", "tags": "1110011111001010100011011001101010001010101110000111001010011011011101011112112112111111121112112111212211211121221112212111221212211211211122111111111111111111111111111111111", "positions_angstrom": [[10.031, 2.164, 15.241], [4.05, 4.465, 10.909], [2.127, 9.999, 17.251], [3.596, 3.694, 6.887], [5.059, 10.08, 8.707], [7.472, 4.89, 12.378], [8.525, 4.77, 15.178], [9.355, 0.779, 12.166], [0.145, 2.48, 13.775], [1.518, 8.549, 12.862], [6.963, 6.134, 8.475], [6.933, 4.547, 8.765], [9.518, 9.853, 11.38], [4.485, 0.013, 5.497], [5.49, 6.913, 14.712], [4.47, 0.942, 8.011], [1.389, 1.149, 11.863], [0.477, 1.61, 8.154], [4.698, 9.013, 7.56], [1.615, 8.083, 7.346], [9.546, 6.003, 15.491], [10.19, 5.637, 9.699], [4.222, 6.594, 6.84], [10.252, 3.222, 11.281], [7.751, 3.932, 11.098], [10.227, 4.294, 7.497], [6.672, 10.283, 8.874], [4.208, 9.32, 11.581], [6.062, 4.458, 13.087], [5.058, 1.201, 6.494], [8.549, 4.648, 13.546], [3.952, 9.093, 6.096], [9.917, 10.353, 9.911], [4.401, 7.62, 5.56], [2.312, 8.982, 6.137], [0.42, 6.954, 7.274], [4.258, 9.946, 15.364], [8.428, 6.353, 7.772], [4.282, 3.202, 9.9], [5.656, 6.439, 7.583], [1.099, 7.176, 13.634], [4.059, 3.789, 8.435], [2.959, 1.538, 11.858], [3.328, 1.977, 10.342], [7.196, 3.272, 9.707], [4.502, 2.638, 6.043], [7.608, 0.792, 7.975], [0.862, 3.185, 7.971], [8.03, 2.126, 8.846], [7.004, 7.808, 11.231], [5.383, 1.821, 14.625], [0.52, 4.474, 10.553], [9.959, 5.845, 8.013], [2.048, 3.235, 6.871], [8.181, 8.93, 11.346], [10.395, 0.1, 8.408], [6.844, 7.196, 9.722], [1.39, 3.783, 9.398], [3.802, 5.15, 6.239], [4.241, 9.644, 9.998], [6.089, 2.622, 17.075], [8.996, 0.065, 7.546], [3.049, 2.917, 12.74], [3.02, 4.453, 12.165], [0.916, 9.347, 8.147], [0.01, 1.934, 12.263], [5.777, 2.603, 10.063], [5.615, 8.502, 11.808], [6.688, 1.162, 6.659], [1.573, 5.017, 11.667], [2.917, 7.122, 7.755], [8.972, 0.939, 14.964], [4.333, 6.965, 20.191], [1.308, 3.686, 21.802], [1.798, 5.091, 15.817], [6.609, 0.439, 26.416], [0.517, 8.684, 18.21], [4.752, 3.508, 19.226], [8.539, 6.215, 24.775], [9.25, 2.793, 21.283], [3.641, 7.347, 22.909], [9.803, 4.175, 24.034], [3.429, 1.625, 16.549], [7.58, 4.285, 20.91], [3.192, 3.36, 20.422], [9.031, 7.79, 22.586], [1.695, 1.508, 17.973], [5.252, 6.237, 21.996], [0.056, 2.505, 23.069], [5.136, 6.015, 25.285], [1.486, 8.677, 22.075], [5.456, 2.467, 23.36], [7.133, 3.802, 18.987], [3.449, 9.606, 25.243], [5.562, 10.005, 21.612], [10.169, 6.106, 23.467], [7.475, 7.793, 24.069], [3.75, 2.675, 22.228], [5.168, 0.667, 18.291], [6.917, 6.253, 20.773], [6.521, 5.016, 26.259], [0.422, 6.352, 21.272], [0.241, 7.716, 24.539], [5.369, 10.058, 25.225], [2.309, 7.06, 21.163], [6.208, 8.338, 22.478], [7.283, 2.882, 24.326], [5.99, 4.124, 22.014], [6.001, 1.492, 21.041], [6.272, 6.121, 23.675], [1.861, 2.678, 24.16], [1.047, 6.617, 17.591], [2.613, 0.75, 23.988], [5.934, 8.086, 25.395], [9.101, 5.354, 19.484], [8.85, 7.024, 20.664], [3.726, 10.493, 22.477], [6.254, 0.471, 23.608], [4.495, 4.302, 24.262], [6.327, 6.619, 18.181], [3.382, 6.747, 25.787], [2.751, 4.249, 23.367], [3.459, 5.166, 21.608], [9.555, 1.064, 20.11], [8.417, 9.472, 24.686], [9.761, 1.007, 24.13], [0.533, 8.472, 16.058], [8.773, 2.602, 26.365], [8.353, 8.626, 14.93], [1.709, 5.841, 23.753], [4.329, 1.493, 24.812], [0.074, 4.371, 20.309], [6.574, 9.036, 19.836], [8.051, 1.131, 25.246], [7.921, 1.21, 19.06], [10.108, 9.546, 23.337], [8.175, 4.258, 25.46], [9.27, 10.357, 21.592], [1.196, 0.932, 22.196], [4.147, 9.452, 20.334], [2.332, 7.874, 24.543], [1.327, 9.805, 24.291], [2.312, 10.165, 20.833], [5.917, 4.709, 17.614], [5.124, 1.278, 16.203], [0.763, 6.717, 15.463], [2.701, 9.279, 15.675], [3.927, 0.287, 12.283], [3.542, 5.434, 13.348], [6.61, 10.419, 16.279], [7.395, 6.48, 12.082], [0.245, 8.986, 11.989], [9.3, 9.853, 17.337], [1.944, 8.32, 19.606], [7.058, 4.99, 15.814], [2.889, 7.551, 15.631], [2.319, 5.189, 17.615], [9.516, 8.169, 19.278], [4.609, 4.447, 15.85], [4.517, 8.628, 17.736], [9.198, 3.436, 15.778], [5.075, 5.324, 14.407], [6.156, 1.907, 19.132], [2.901, 8.418, 11.989], [0.67, 10.558, 19.257], [5.374, 7.965, 19.03], [0.578, 1.705, 16.34], [2.428, 3.439, 17.781], [1.851, 9.654, 14.052], [0.324, 2.64, 19.184], [3.937, 5.77, 17.794], [1.909, 5.066, 19.539], [8.969, 5.227, 21.95], [2.786, 1.491, 19.792], [8.307, 10.009, 15.902]]}, "run_times": ["melt and quench of 2 cells with the learned potential PET-MAD, 64 runs (175 atoms): 2,414 to 6,155 s each on 4 vCPUs (AMD EPYC, Intel Xeon).", "r²SCAN relaxation, 128 runs (175 atoms): 132 to 1,248 s each on 16 vCPUs (AMD EPYC, Intel Xeon).", "HSE06 single point, 4 runs (175 atoms): 655 to 1,782 s each on 16 vCPUs (AMD EPYC, Intel Xeon)."]}